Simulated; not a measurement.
{"property": "hyperfine couplings of a paramagnetic defect, as ESR and ENDOR would see them", "host": "diamond", "formula": "C", "defect": "Pd on a site of C", "symbol": "Pd_C", "charge": -2, "spin_S": "1", "method": "Every coupling is calculated by DFT, and not measured, in the plane-wave PAW program VASP 6.6.1 (a patched build), with the tensors as in Szász, Hornos, Marsman and Gali (Phys. Rev. B 88, 075202). Each is under its method's name: the screened hybrid HSE06; DD-PBE0, an unscreened hybrid with a share of 1/ε∞ = 0.173 of exact exchange (with ε∞ from r²SCAN in our DFT code); the meta-GGA r²SCAN; or the GGA PBEsol. With less exact exchange a trapped carrier tends to spread further. The cell has 216 sites, on r²SCAN's lattice from our DFT code, with the Γ point alone, a cutoff of 400 eV and the PAW files C and Pd_sv_GW. The starting structure and the spin came from an earlier search over sites, shapes and spins, in r²SCAN and HSE06 in our DFT code. HSE06 relaxed it at that spin, aiming at forces under 0.05 eV/Å. Each method was then made self-consistent at that one structure and spin, from HSE06's orbitals. The contact term includes VASP's perturbative term for the core's polarisation at C and Pd, which VASP finds with a GGA's potential in every method. No quadrupole coupling is given for Pd, as the field gradient there depends too much on the PAW file or on spin–orbit coupling. No zero-field splitting is given, since this method can't give one for spins on heavier atoms or on separate anions. The calculation is scalar-relativistic, with no spin–orbit coupling, and so has no g shift and no orbital term. It has no vibrations either. Nuclear spins, moments and abundances are from EasySpin's table, after Stone (IAEA INDC(NDS)-0658 and 0650).", "lab_check": "For transition-metal guests' own nuclei, the method missed its check against 28 measured couplings: HSE06's median error in a coupling's size was 39%, with 8 within 30%. DD-PBE0's was 39%, r²SCAN's 51% and PBEsol's 48%. Even the 16 d³ and d⁵ ions of V to Fe, which have little orbital moment, were all too small in size in HSE06, by 30 to 57%. The 5 d⁷ and d⁸ ions of Co, Ni and Cu, whose orbital term is left out, were all too large, by 15 to 216%. For nuclei other than transition-metal guests' own, the method passed its check against 73 measured couplings of 45 centres: HSE06's median error in a coupling's size was 7%, with 65 within 30%. DD-PBE0's was 7%, r²SCAN's 10% and PBEsol's 19%. HSE06's median error in 16 measured quadrupole couplings' sizes was 8%, and 58 of 71 centres had the point group of their source's model. Signs weren't checked, and many of the measured values were read from abstracts or from others' tables. Another 8 measured centres have no finished calculation.", "known_error": "In tests in HSE06 on a few centres, the largest coupling of the atom with the most spin changed by up to 7% in a cell twice as large (5 centres, in SiC, AlN, Si₃N₄ and HfO₂), by up to 3% with a higher cutoff and finer grids (9 centres), and by under 1% when relaxed further (10). In the first two of those tests, weaker couplings changed by up to 11% and 6%. All of those were at the Γ point. For five more centres in smaller cells of InGaZnO₄, In₂O₃ and ZnO, three of them at a mean-value point, the higher cutoff and finer grids changed none by over 4%. In narrower gaps the spin reaches further, and the errors are larger: for Se⁺ in Si, in PBEsol, 512 sites on a mesh changed the nearest Si's coupling by about 20%, and a weaker one by over a factor of two. Each PAW file was tested on a few small radicals or free ions, against all-electron X2C in PySCF in the same functional, with the coupling's operator by our own code. Each isotope below has VASP's error in a for the worst test with s-like spin, and for the worst with pure p or d spin, whose a comes from polarisation alone, where there was such a test. Those errors are percentages of the all-electron HSE06 value, and a positive one lies on the side away from zero. With p or d spin, much of r²SCAN's and PBEsol's difference from HSE06 in a is this error in the core's treatment, so b and the atoms' spins compare the functionals more fairly. The field gradients weren't tested in that way. Quadrupole couplings of B, Zn, Ga, Ge and In may be somewhat off. Searching 47 defects again, with three times the random moves, found a state that was over 0.1 eV lower at 5 of their 154 stable charges (3%), all in oxides.", "definitions": "Couplings are for H = S·A·I, with the state's whole spin S, and include the sign of the isotope's magnetic moment. The isotropic part a is the contact term. The axial part b is half of the dipolar principal value of largest size, so an axial tensor has a + 2b along its axis and a − b across it. At g = 2, 28.0 MHz splits a line by 1 mT. Vzz is the electric field gradient's principal value of largest size, and η is |Vxx − Vyy|/|Vzz|. In the methods other than HSE06, b and Vzz are from the principal values whose axes lie nearest to HSE06's. An atom's spin is the net spin, in electrons, of all the space that is nearer to it than to any other atom, so a vacancy's is shared among its neighbours. The parts by angular momentum are those within its PAW sphere, which misses much of a diffuse orbital and can take in some of a neighbour's. Places are in Å from the defect's middle. They and the axes are in the Cartesian frame of the primitive cell below. A small v is a vacancy.", "notes": ["Another state, with S = 0, was relaxed too, and in HSE06 lies 0.11 eV above this one.", "Spin lies in the d shell of Pd. Except in high-spin d⁵ and octahedral d³, the missing orbital term can change its couplings by up to a factor of three, or even their sign.", "A list of an atom's neighbours stops at twelve, so more can lie within its range of lengths."], "structure_in_HSE06": {"in_words": "One Pd lies on a 4-fold site of C, with 12 C at 1.88 to 2.56 Å.", "atoms_as_element_x_y_z_spin": ["Pd 0.00 0.00 0.00 0.64", "C -1.13 1.13 -0.98 0.25", "C -1.13 -0.99 1.14 0.25", "C 0.99 1.13 1.14 0.25", "C 1.09 -1.09 -1.08 0.02"]}, "spin_on_all_atoms_by_element": {"HSE06": {"C": 1.35, "Pd": 0.65}, "DD-PBE0": {"C": 1.38, "Pd": 0.62}, "r²SCAN": {"C": 1.41, "Pd": 0.59}, "PBEsol": {"C": 1.45, "Pd": 0.55}}, "isotopes": {"¹⁰⁵Pd": {"I": "5/2", "γ/2π_MHz/T": -1.959, "Q_barn": 0.66, "natural_abundance_percent": 22.33, "tests_on_radicals": {"with pure d spin": {"all_electron_a_in_HSE06_MHz": 134, "VASP's_error_percent": {"HSE06": 2, "r²SCAN": 11, "PBEsol": 0}}}}, "¹³C": {"I": "1/2", "γ/2π_MHz/T": 10.708, "natural_abundance_percent": 1.07, "tests_on_radicals": {"with s-like spin": {"all_electron_a_in_HSE06_MHz": 288, "VASP's_error_percent": {"HSE06": 1, "r²SCAN": 9, "PBEsol": 5}}, "with pure p spin": {"all_electron_a_in_HSE06_MHz": 83.2, "VASP's_error_percent": {"HSE06": 5, "r²SCAN": 40, "PBEsol": 19}}, "VASP's_error_in_b_in_HSE06_percent": 3}}}, "about_the_shells": "No symmetry was imposed on the runs. The approximate point group has those of the crystal's operations that keep the nearby atoms within 0.07 Å (0.2 Å in a flexible network, if its bonds match), and the main spins and their couplings within 15%, in HSE06 or on a mesh if one was run. Spins and tensors are averaged over it, since the supercell and its k-point often have less symmetry than the defect. Where they split like nuclei by more than that, the group found is too low. A shell is the nuclei of one element that lie about as far from the defect's middle and whose principal values match within about 5% of the largest, by symmetry or by chance. Its values are their mean, and its place, neighbours and axis are those of one of them. Only the defect's own atoms, those with the most spin and the most strongly coupled are given, and none that lies nearly as close to the defect's image in the next cell. The values are for one frozen structure, whose spin can be gathered on fewer atoms than ESR finds. A real centre that hops or tunnels between like distortions shows their average, and one on another of the host's sites may differ.", "approximate_point_group": "C3v", "shells": [{"nucleus": "¹⁰⁵Pd", "count": 1, "role": "the defect's own and the one with the most spin in HSE06", "place_Å": "0.00 0.00 0.00", "neighbours": "12 C at 1.88 to 2.56 Å", "spin_on_each_atom": {"HSE06": 0.645, "DD-PBE0": 0.624, "r²SCAN": 0.594, "PBEsol": 0.553}, "spin_in_its_sphere_in_HSE06": {"s": -0.003, "p": 0.117, "d": 0.454, "f": 0.002}, "isotropic_a_MHz": {"HSE06": 35.7, "DD-PBE0": 31.5, "r²SCAN": 42.6, "PBEsol": 14.5}, "core's_part_of_a_in_HSE06_MHz": 10.4, "axial_b_MHz": {"HSE06": 21.0, "DD-PBE0": 20.4, "r²SCAN": 19.2, "PBEsol": 18.8}, "principal_values_in_HSE06_MHz": [77.7, 14.8, 14.8], "axis_of_b_in_HSE06": "0.58 -0.58 -0.58"}, {"nucleus": "¹³C", "count": 3, "place_Å": "-1.13 1.13 -0.98", "from_the_nearest_atom_with_the_most_spin_Å": 1.88, "neighbours": "3 C at 1.47 to 1.49 Å and 1 Pd at 1.88 Å", "spin_on_each_atom": {"HSE06": 0.254, "DD-PBE0": 0.252, "r²SCAN": 0.26, "PBEsol": 0.24}, "spin_in_its_sphere_in_HSE06": {"s": 0.01, "p": 0.165}, "isotropic_a_MHz": {"HSE06": 17.8, "DD-PBE0": 15.1, "r²SCAN": 23.5, "PBEsol": 8.94}, "core's_part_of_a_in_HSE06_MHz": -19.4, "axial_b_MHz": {"HSE06": 15.7, "DD-PBE0": 15.5, "r²SCAN": 16.6, "PBEsol": 14.5}, "principal_values_in_HSE06_MHz": [49.1, 2.79, 1.37], "axis_of_b_in_HSE06": "0.55 -0.55 0.62"}, {"nucleus": "¹³C", "count": 6, "place_Å": "-2.76 0.94 -2.64", "from_the_nearest_atom_with_the_most_spin_Å": 3.93, "neighbours": "4 C at 1.52 to 1.55 Å", "spin_on_each_atom": {"HSE06": 0.027, "DD-PBE0": 0.027, "r²SCAN": 0.029, "PBEsol": 0.028}, "spin_in_its_sphere_in_HSE06": {"s": 0.005, "p": 0.014}, "isotropic_a_MHz": {"HSE06": 20.1, "DD-PBE0": 20.4, "r²SCAN": 22.8, "PBEsol": 21.9}, "core's_part_of_a_in_HSE06_MHz": -1.16, "axial_b_MHz": {"HSE06": 1.52, "DD-PBE0": 1.52, "r²SCAN": 1.58, "PBEsol": 1.48}, "principal_values_in_HSE06_MHz": [23.2, 18.6, 18.6], "axis_of_b_in_HSE06": "0.58 -0.55 0.60"}, {"nucleus": "¹³C", "count": 3, "place_Å": "-2.77 2.77 -0.83", "from_the_nearest_atom_with_the_most_spin_Å": 4.0, "neighbours": "4 C at 1.52 to 1.55 Å", "spin_on_each_atom": {"HSE06": 0.016, "DD-PBE0": 0.016, "r²SCAN": 0.017, "PBEsol": 0.017}, "spin_in_its_sphere_in_HSE06": {"s": 0.003, "p": 0.008}, "isotropic_a_MHz": {"HSE06": 10.7, "DD-PBE0": 10.7, "r²SCAN": 12.1, "PBEsol": 11.3}, "core's_part_of_a_in_HSE06_MHz": -0.7, "axial_b_MHz": {"HSE06": 0.95, "DD-PBE0": 0.96, "r²SCAN": 1.03, "PBEsol": 0.98}, "principal_values_in_HSE06_MHz": [12.6, 9.78, 9.68], "axis_of_b_in_HSE06": "0.60 -0.60 0.52"}, {"nucleus": "¹³C", "count": 6, "place_Å": "2.62 -0.84 0.94", "from_the_nearest_atom_with_the_most_spin_Å": 2.91, "neighbours": "4 C at 1.54 to 1.57 Å", "spin_on_each_atom": {"HSE06": 0.012, "DD-PBE0": 0.012, "r²SCAN": 0.012, "PBEsol": 0.012}, "spin_in_its_sphere_in_HSE06": {"s": 0.002, "p": 0.005}, "isotropic_a_MHz": {"HSE06": 6.31, "DD-PBE0": 6.25, "r²SCAN": 6.9, "PBEsol": 5.9}, "core's_part_of_a_in_HSE06_MHz": -0.43, "axial_b_MHz": {"HSE06": 0.61, "DD-PBE0": 0.6, "r²SCAN": 0.61, "PBEsol": 0.56}, "principal_values_in_HSE06_MHz": [7.53, 5.89, 5.51], "axis_of_b_in_HSE06": "0.92 -0.31 -0.26"}, {"nucleus": "¹³C", "count": 6, "place_Å": "-1.87 0.08 -1.75", "from_the_nearest_atom_with_the_most_spin_Å": 2.56, "neighbours": "4 C at 1.49 to 1.57 Å", "spin_on_each_atom": {"HSE06": 0.009, "DD-PBE0": 0.011, "r²SCAN": 0.007, "PBEsol": 0.015}, "spin_in_its_sphere_in_HSE06": {"s": -0.002, "p": -0.01}, "isotropic_a_MHz": {"HSE06": -6.15, "DD-PBE0": -5.53, "r²SCAN": -6.59, "PBEsol": -3.93}, "core's_part_of_a_in_HSE06_MHz": 1.03, "axial_b_MHz": {"HSE06": -0.42, "DD-PBE0": -0.45, "r²SCAN": -0.42, "PBEsol": -0.52}, "principal_values_in_HSE06_MHz": [-7.0, -6.12, -5.33]}, {"nucleus": "¹³C", "count": 3, "place_Å": "-1.88 1.88 0.04", "from_the_nearest_atom_with_the_most_spin_Å": 2.66, "neighbours": "4 C at 1.47 to 1.56 Å", "spin_on_each_atom": {"HSE06": -0.004, "DD-PBE0": -0.003, "r²SCAN": -0.005, "PBEsol": 0.002}, "spin_in_its_sphere_in_HSE06": {"s": -0.002, "p": -0.009}, "isotropic_a_MHz": {"HSE06": -6.28, "DD-PBE0": -5.49, "r²SCAN": -5.97, "PBEsol": -3.25}, "core's_part_of_a_in_HSE06_MHz": 0.86, "axial_b_MHz": {"HSE06": 0.46, "DD-PBE0": 0.47, "r²SCAN": 0.49, "PBEsol": 0.46}, "principal_values_in_HSE06_MHz": [-6.94, -6.53, -5.37], "axis_of_b_in_HSE06": "0.71 -0.71 -0.04"}, {"nucleus": "¹³C", "count": 3, "place_Å": "0.83 2.73 -0.83", "from_the_nearest_atom_with_the_most_spin_Å": 2.97, "neighbours": "4 C at 1.54 to 1.56 Å", "spin_on_each_atom": {"HSE06": 0.015, "DD-PBE0": 0.015, "r²SCAN": 0.017, "PBEsol": 0.015}, "spin_in_its_sphere_in_HSE06": {"s": 0.002, "p": 0.009}, "isotropic_a_MHz": {"HSE06": 5.57, "DD-PBE0": 5.25, "r²SCAN": 6.0, "PBEsol": 3.87}, "core's_part_of_a_in_HSE06_MHz": -0.9, "axial_b_MHz": {"HSE06": -0.49, "DD-PBE0": -0.48, "r²SCAN": -0.49, "PBEsol": -0.44}, "principal_values_in_HSE06_MHz": [6.14, 5.98, 4.6], "axis_of_b_in_HSE06": "0.70 -0.10 -0.70"}], "agreement_between_methods": {"about": "Each is against HSE06. The overlap is 1 − Σ|s − s′|/Σ(|s| + |s′|) over all atoms, and is 1 where their spins are the same. The counts and the mean are over the shells above that have a principal value of 5 MHz or more in HSE06, and the mean is of the changes' sizes, in the principal value whose axis lies nearest to that of HSE06's largest.", "DD-PBE0": {"overlap_of_the_atoms'_spins": 0.99, "shells_with_the_same_sign_of_a": "8 of 8", "same_strongest_shell": true, "mean_change_in_the_largest_principal_value_percent": 5}, "r²SCAN": {"overlap_of_the_atoms'_spins": 0.96, "shells_with_the_same_sign_of_a": "8 of 8", "same_strongest_shell": true, "mean_change_in_the_largest_principal_value_percent": 9}, "PBEsol": {"overlap_of_the_atoms'_spins": 0.93, "shells_with_the_same_sign_of_a": "8 of 8", "same_strongest_shell": true, "mean_change_in_the_largest_principal_value_percent": 22}}, "host_crystal": {"space_group": "Fd-3m", "primitive_cell_Å": ["0.0000 1.7799 -1.7799", "-1.7799 -1.7799 0.0000", "0.0000 1.7799 1.7799"], "supercell_matrix": [[-3, 0, 3], [-3, 0, -3], [-3, -6, -3]], "nearest_image_Å": 10.7}, "run_times": ["a rough start in PBEsol or PBEsol+U, an HSE06 relaxation, and the couplings in HSE06 and then in the three other methods, in VASP (216 atoms): 6,476 s on 16 vCPUs (AMD EPYC).", "a rough start in PBEsol or PBEsol+U and an HSE06 relaxation of the other state, in VASP (216 atoms): 9,972 s on 16 vCPUs (Intel Xeon)."]}